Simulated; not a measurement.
{"formula": "Ca2ZrS4", "space_group": "Pbam", "property": "band gap", "method": {"name": "HSE06, without phonons or spin–orbit coupling, but for the values that name the coupling", "program": "dft", "known_error": "In our tests on 150 semiconductors to which it gave 1 to 4 eV, HSE06 missed the measured gap by 0.3 eV on average, and was up to about 1 eV too narrow in ionic ones."}, "values": {"band_gap_eV": 2.16, "gap_type": "direct", "valence_top_at": "Γ", "conduction_bottom_at": "Γ", "least_direct_gap_eV": 2.16, "band_gap_with_spin_orbit_eV": 2.16}, "structure": {"cell": {"a": 6.999, "b": 11.764, "c": 3.888}, "sites": [["Ca", "4g", 0.0943, 0.3169, 0], ["Zr", "2b", 0, 0, 0.5], ["S", "4g", 0.238, 0.0453, 0], ["S", "4h", 0.1213, 0.7965, 0.5]], "relaxed_in": "r²SCAN", "starting_structure": "a calculated one from the Alexandria database"}, "ground_state": {"method": "r²SCAN", "program": "dft", "energy_above_hull_meV_per_atom": 23, "band_gap_eV": 1.6, "magnetic_order": "none"}, "notes_on_the_results": {"notes": ["Spin–orbit coupling doesn't change the gap in r²SCAN on this structure, and so is taken not to change HSE06's.", "The remaining notes are on the crystal's structure and ground state.", "Another structure of this formula, one from our own calculations in space group Cmmm, lies 21 meV per atom below the crystal."]}, "run_times": {"this_property": ["HSE06 single point with band energies (14 atoms, 30 k-points, bands at 3 k-points): 20 s on 16 vCPUs (AMD EPYC).", "r²SCAN+SOC single point with band energies (14 atoms, 30 k-points, with a search for the band edges over many further k-points): 16 s on 16 vCPUs (AMD EPYC).", "Together these used 9.6 vCPU-minutes.", "Of these, the runs added for a study of the band edges with spin–orbit coupling (methods run: r²SCAN+SOC) used 4.3 vCPU-minutes.", "A calculation may also rest on runs that weren't added for it."]}}